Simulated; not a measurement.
{"material": "perovskite KTaO₃, as a (111) film at −2% biaxial strain", "wanted": "its permittivity, soft modes and gap, as a capacitor's dielectric", "series": ["perovskite KTaO₃, as a (hkl) film at −2% biaxial strain: the film's plane changes", "perovskite KTaO₃, as a (111) film under biaxial strain: the strain changes", "perovskite ATaO₃, as a (111) film at −2% biaxial strain: A changes", "perovskite KMO₃, as a (111) film at −2% biaxial strain: M changes"], "method": "Plane-wave PAW DFT in VASP 6.6.1 (a patched build, r10), at 0 K and without spin, in a neutral periodic cell, K₄Ta₄O₁₂. It has a cutoff of 600 eV, mostly the GW potentials, a correction for Pulay stress, and 16 k-points, moved a quarter of a step off Γ. The learned potential PET-MAD searched for distortions from 33 shaken starts, and PBEsol relaxed its lowest minimum. Each functional relaxed the atoms and the lattice itself, and went on downhill wherever a vibration at Γ was unstable, alone or with a strain, whose stiffness was taken from the learned potential. So only distortions with this cell's period were tried. The film is a bulk cell with no surfaces, which can stretch and shear out of its plane. Its strain is counted from the stress-free cell's lattice in the same functional, made cubic at its own volume, and is positive in tension. Force constants are by central differences: along all 57 directions in PBEsol, and along the soft and polar ones (11 in r²SCAN+rVV10 and 13 in the LDA) in the others, with PBEsol's between the rest. Optical permittivities and Born charges are by perturbation theory, which VASP doesn't have for meta-GGAs. So each permittivity that is labelled r²SCAN+rVV10 has that functional's structure and forces, but PBEsol's optical part and Born charges on that structure. For fields of 1 MV/cm, the atoms are relaxed at fixed strain under the field's forces on their zero-field Born charges, with the symmetry that the field leaves. Gaps are on a finer mesh through Γ. A hybrid's is for the r²SCAN+rVV10 structure, as PBEsol's gap there plus the hybrid's change from it on a coarse mesh. The dielectric-dependent hybrid is PBE0 with its share of exact exchange set to 1 over PBEsol's mean optical permittivity there.", "definitions": "Permittivities are relative and at fixed strain, for one domain with classical ions at 0 K, and have no part from moving walls, hopping defects or carriers. a, b and c are the conventional axes of the ideal perovskite structure, as this cell deforms them. Where it shears them, values along a, b and c are along the three perpendicular directions that lie nearest to them. A mean is a third of the trace. A numerical range is for every force constant being 0.1 eV/Å² stiffer or softer, and a permittivity is given as over a value where a direction that carries a dipole is too flat to resolve. The permittivity between two fields is the change in electric displacement over the change in field, each applied to the relaxed cell. An axis's soft mode is the lowest transverse vibration that gives at least a tenth of the ions' permittivity along it, or else the one that gives most. Where several give about a tenth, a slight change in the forces can change which that is. Even with no strain, a film's plane can split equal vibrations, and so their share. A negative frequency is an imaginary one. A polar distortion is one that allows a polarisation which the ions on their ideal sites wouldn't, and may be only a dopant's off-centring. Shifts are from the nearest ideal sites, less the anions' mean shift. Their polarisation has no part from the electrons, and includes that of the atoms that move around a dopant or vacancy, which isn't ferroelectricity. Space groups hold within 0.012 Å, and coordinations are Hoppe's effective ones. A cell's framework is the bonds of the cations on Ta's sites, up to 1.3 times each one's mean length. The cell counts as its phase while it keeps most of the ideal framework's bonds, gains few others, and keeps roughly its shape, so it may be tilted, distorted, or rebuilt around a dopant.", "known_errors": ["Against measurements, where the first method is judged by marks that were set beforehand. In these checks alone, a cell with any polar distortion counts as having a 1/ε of 0, since none of the measured crystals is ferroelectric.", "1/ε of titanates and KTaO₃ at room temperature, in r²SCAN+rVV10, PBEsol and the LDA: 5 values are off by a mean 46%, 61% and 32%, or with signs −43%, −61% and −12% (mark 20%). That misses. Scored again afterwards, with each polar cell's own permittivity: 5 values are off by a mean 36%, 42% and 32%, or with signs −33%, −41% and −12%.", "1/ε of rutile, titanates and BaZrO₃ under 50 K, in r²SCAN+rVV10, PBEsol and the LDA: 6 values are off by a mean 32%, 49% and 31%, or with signs −27%, −49% and −2.7% (mark 20%). That misses.", "1/ε between undoped oxides or their axes, in r²SCAN+rVV10, PBEsol and the LDA: 20 changes are off by 23%, 24% and 26% of their mean size (mark 50%); the sign is right in 20, 20 and 20 of 20 (mark 80%). That passes. Scored again afterwards, with each polar cell's own permittivity: 20 changes are off by 24%, 26% and 26% of their mean size; the sign is right in 20, 19 and 20 of 20.", "Whether a crystal, alloy or strained film is ferroelectric when cold, in r²SCAN+rVV10, PBEsol and the LDA: it's right in 17, 15 and 17 of 19 (mark 80%). That passes.", "Anatase's soft mode under strain, with no measurement on strained rutile, in r²SCAN+rVV10, PBEsol and the LDA: 3 changes are off by 113%, 121% and 62% of their mean size (mark 50%); the sign is right in 3, 3 and 3 of 3 (mark 100%). That misses.", "SrTiO₃'s permittivity between ±1 MV/cm at room temperature, from a fit that is probably extrapolated, and which of two directions in rutile a field lowers more, in r²SCAN+rVV10, PBEsol and the LDA: 1 value is off by 39%, 54% and 17%, or with signs 39%, 54% and 17% (mark 30%); the sign is right in 1, 1 and 1 of 1 (mark 100%). That misses.", "Undoped oxides' soft modes at room temperature, in r²SCAN+rVV10, PBEsol and the LDA: 11 values are off by a mean 17%, 27% and 15%, or with signs −14%, −27% and −9% (mark 15%). That misses.", "Lattice constants from rutile to RuO₂, IrO₂ and SnO₂, in r²SCAN+rVV10, PBEsol and the LDA: 6 changes are off by 10%, 17% and 16% of their mean size (mark 20%); the sign is right in 6, 6 and 6 of 6 (mark 100%). That passes.", "Undoped oxides' lattice constants at room temperature, in r²SCAN+rVV10, PBEsol and the LDA: 12 values are off by a mean 0.2%, 0.3% and 1.2%, or with signs −0.2%, −0.3% and −1.2% (mark 0.5%). That passes.", "Undoped oxides' optical permittivity, which for the first method is PBEsol's on its structure, in r²SCAN+rVV10, PBEsol and the LDA: 7 values are off by a mean 15%, 16% and 15%, or with signs 15%, 16% and 15% (mark 10%). That misses.", "Undoped oxides' gaps, mostly optical ones, in HSE06, the dielectric-dependent hybrid, r²SCAN+rVV10, PBEsol and the LDA: 18 values are off by a mean 8%, 6%, 29%, 42% and 40%, or with signs −2.6%, 3.0%, −29%, −42% and −40% (mark 10%); 11 changes are off by 38%, 20%, 38%, 48% and 43% of their mean size (mark 50%); the sign is right in 10, 11, 10, 9 and 10 of 11 (mark 80%). That passes.", "A ferroelectric cell's permittivity is that of one frozen domain. So a dopant or strain that makes it more polar can lower it here, and yet raise it at room temperature, by bringing the Curie point nearer. No such permittivity has a check against measurements.", "A finer k-mesh moved a soft mode's force constant by up to 0.1 eV/Å² in rutile, anatase and SrTiO₃, which is about 3% of a permittivity of 100, and 30% of one of 1,000. Equivalent axes can differ by as much. Four cases were repeated whole on finer meshes, which moved their gaps by under 1%.", "In the first 63 repeats in Quantum ESPRESSO, with other potentials, PBEsol's 1/ε differed by a median 3%.", "The learned potential slightly favours polar forms. Of the first 135 cells that were searched again from another seed, two ended lower, by 1 and 4 meV per formula unit. "], "optical_permittivity_along_a_b_c": {"PBEsol on the r²SCAN+rVV10 structure": [5.42, 5.42, 5.42], "PBEsol": [5.43, 5.43, 5.43], "LDA": [5.44, 5.44, 5.44]}, "normal to the film": {"static_permittivity's_numerical_range": {"r²SCAN+rVV10": [145], "PBEsol": [165, 187], "LDA": [127, 140]}}, "its_share_of_the_ions'_permittivity": {"r²SCAN+rVV10": [0.38, 0.38, 0.38], "PBEsol": [0.4, 0.4, 0.4], "LDA": [0.38, 0.38, 0.38]}, "the_cell's_lowest_and_highest_optical_vibration_per_cm": {"PBEsol": [64, 956]}, "gap_eV": {"r²SCAN+rVV10": 2.62, "PBEsol": 2.11, "LDA": 2.08, "HSE06": 3.58, "dielectric-dependent hybrid": 3.78}, "dielectric-dependent_hybrid's_share_of_exact_exchange": 0.185, "space_group": {"r²SCAN+rVV10": "R-3m", "PBEsol": "R-3m", "LDA": "R-3m"}, "a_b_c_A": {"r²SCAN+rVV10": [3.952, 3.952, 3.952], "PBEsol": [3.957, 3.957, 3.957], "LDA": [3.929, 3.929, 3.929]}, "angles_deg": {"r²SCAN+rVV10": [88.6, 88.6, 88.6], "PBEsol": [88.6, 88.6, 88.6], "LDA": [88.5, 88.5, 88.5]}, "volume_per_formula_unit_A3": {"r²SCAN+rVV10": 61.65, "PBEsol": 61.9, "LDA": 60.59}, "mean_polar_shift_of_Ta_along_a_b_c_A": {"r²SCAN+rVV10": [0.0, 0.0, 0.0], "PBEsol": [0.0, 0.0, 0.0], "LDA": [0.0, 0.0, 0.0]}, "mean_angle_at_the_anions_that_join_octahedra_deg": {"r²SCAN+rVV10": 180.0, "PBEsol": 180.0, "LDA": 180.0}, "as_a_film": {"normal_along_a_b_c": [0.58, 0.58, 0.58], "mean_stress_in_the_plane_GPa": {"r²SCAN+rVV10": -8.1, "PBEsol": -7.5, "LDA": -7.7}, "energy_over_the_stress-free_cell_meV_per_formula_unit": {"r²SCAN+rVV10": 62.7, "PBEsol": 58.4, "LDA": 58.8}}, "what_explains_them_in_r²SCAN+rVV10": {"by_element": {"K": {"mean_bond_A": 2.791, "shortest_bond_A": 2.759, "coordination": 11.9, "largest_shift_A": 0.0, "mean_PBEsol_born_charge_along_a_b_c_e": [1.15, 1.15, 1.15]}, "Ta": {"mean_bond_A": 1.976, "shortest_bond_A": 1.976, "coordination": 6.0, "largest_shift_A": 0.0, "mean_PBEsol_born_charge_along_a_b_c_e": [8.73, 8.73, 8.73]}, "O": {"largest_shift_A": 0.0, "mean_PBEsol_born_charge_along_a_b_c_e": [-3.29, -3.29, -3.29]}}, "framework's_bonds": {"ideal": 24, "lost": 0, "new": 0}, "valence_edge": {"over_the_mean_potential_at_the_oxygen_cores_eV": 122.26, "elements'_shares": {"O": 1.0}}, "conduction_edge": {"over_the_mean_potential_at_the_oxygen_cores_eV": 124.88, "elements'_shares": {"Ta": 0.93}}}, "changes": {"from": "perovskite KTaO₃, as a (111) film at 0% biaxial strain", "1000 over the static permittivity normal to the film": {"r²SCAN+rVV10": 2.7, "PBEsol": 2.5, "LDA": 1.1, "methods_agree_on_the_sign": "yes"}, "1000 over the mean static permittivity": {"r²SCAN+rVV10": 4.6, "PBEsol": 4.2, "LDA": 2.9, "methods_agree_on_the_sign": "yes"}, "the gap, in eV": {"r²SCAN+rVV10": 0.0, "PBEsol": -0.01, "LDA": -0.02, "HSE06": 0.0, "dielectric-dependent hybrid": 0.02, "methods_agree_on_the_sign": "too close to tell"}}, "r²SCAN+rVV10_structure": {"cell_A": [[4.0, 4.0, 0.097], [3.902, -3.902, 0.0], [-0.097, -0.097, -7.902]], "fractional_positions": {"K": "0.0000 0.0000 0.5000; 0.0000 0.0000 0.0000; 0.5000 0.5000 0.5000; 0.5000 0.5000 0.0000", "Ta": "0.0000 0.5000 0.7500; 0.0000 0.5000 0.2500; 0.5000 0.0000 0.7500; 0.5000 0.0000 0.2500", "O": "0.0000 0.5000 0.5000; 0.0000 0.5000 0.0000; 0.2500 0.2500 0.7500; 0.5000 0.0000 0.5000; 0.2500 0.2500 0.2500; 0.5000 0.0000 0.0000; 0.2500 0.7500 0.7500; 0.2500 0.7500 0.2500; 0.7500 0.2500 0.7500; 0.7500 0.7500 0.7500; 0.7500 0.2500 0.2500; 0.7500 0.7500 0.2500"}}, "run_times": ["a search with the learned potential PET-MAD, 2 runs (20 atoms): 80 to 94 s each on 16 vCPUs (AMD EPYC).", "PBEsol relaxation in VASP, 4 runs (20 atoms): 145 to 516 s each on 16 vCPUs (AMD EPYC, Intel Xeon).", "PBEsol forces on displaced atoms in VASP, 3 runs (20 atoms): 451 to 520 s each on 16 vCPUs (AMD EPYC).", "r²SCAN+rVV10 relaxation in VASP, 2 runs (20 atoms): 527 to 686 s each on 16 vCPUs (Intel Xeon).", "PBEsol permittivity and Born charges by perturbation theory in VASP, 3 runs (20 atoms): 509 to 794 s each on 16 vCPUs (AMD EPYC).", "r²SCAN+rVV10 forces on displaced atoms in VASP, 4 runs (20 atoms): 503 to 691 s each on 16 vCPUs (AMD EPYC, Intel Xeon).", "r²SCAN+rVV10 relaxation under constant forces in VASP (20 atoms): 696 s on 16 vCPUs (AMD EPYC).", "r²SCAN+rVV10 levels on a fine mesh in VASP (20 atoms): 363 s on 16 vCPUs (AMD EPYC).", "PBEsol relaxation under constant forces in VASP (20 atoms): 200 s on 16 vCPUs (AMD EPYC).", "PBEsol levels on a fine mesh in VASP, 3 runs (20 atoms): 135 to 216 s each on 16 vCPUs (AMD EPYC).", "LDA relaxation in VASP, 2 runs (20 atoms): 165 to 279 s each on 16 vCPUs (AMD EPYC, Intel Xeon).", "LDA forces on displaced atoms in VASP, 4 runs (20 atoms): 144 to 363 s each on 16 vCPUs (AMD EPYC).", "LDA permittivity and Born charges by perturbation theory in VASP (20 atoms): 455 s on 16 vCPUs (AMD EPYC).", "LDA relaxation under constant forces in VASP (20 atoms): 87 s on 16 vCPUs (AMD EPYC).", "LDA levels on a fine mesh in VASP (20 atoms): 151 s on 16 vCPUs (AMD EPYC).", "HSE06 single point in VASP, 2 runs (20 atoms): 420 to 600 s each on 32 vCPUs (AMD EPYC).", "dielectric-dependent hybrid single point in VASP (20 atoms): 377 s on 32 vCPUs (AMD EPYC)."]}